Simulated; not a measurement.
{"formula": "Sr4Fe4O11", "space_group": "Cmmm", "property": "vacancy", "of": {"defect": "Fe vacancy", "site": ["Fe", "4h", 0.2529, 0, 0.5], "charge": 0}, "method": {"name": "r²SCAN+U (U = 2.5 eV on Fe) supercell, relaxed in a fixed cell", "program": "dft", "known_error": ""}, "notes": ["It is in an antiferromagnetic supercell of 76 atoms that repeats every 9.4 Å.", "With a U, the energy of elemental Fe has a shift that is fitted to measured formation enthalpies.", "In the compound the chemical potential of Fe is at most its element's, and wherever it is lower, the vacancy costs less by as much.", "Only the neutral defect was calculated, though in a crystal with a gap a charged one may cost less.", "An element's sites are numbered in the order in which the structure lists them.", "The remaining notes are on the crystal's structure and ground state.", "In our tests on oxides, the gap in r²SCAN with a U missed measured ones by 0.5 eV on average, and was about as often too wide as too narrow.", "r²SCAN+U can choose the wrong magnetic order, or give one to a crystal that really has none."], "structure": {"cell": {"a": 7.689, "b": 10.996, "c": 5.48}, "sites": [["Sr", "2a", 0, 0, 0], ["Sr", "2b", 0.5, 0, 0], ["Sr", "4j", 0, 0.2589, 0.5], ["Fe", "4e", 0.25, 0.25, 0], ["Fe", "4h", 0.2529, 0, 0.5], ["O", "2c", 0.5, 0, 0.5], ["O", "4i", 0, 0.271, 0], ["O", "16r", 0.2237, 0.1195, 0.2628]], "relaxed_in": "r²SCAN+U (U = 2.5 eV on Fe)", "starting_structure": "a measured one from the Crystallography Open Database"}, "values": {"formation_energy_with_its_atom_put_in_its_element_eV": 6.21, "element_as": "Fe's fitted energy", "change_of_net_moment_muB": 6.0}, "ground_state": {"method": "r²SCAN+U", "program": "dft", "energy_above_hull_meV_per_atom": 0, "magnetic_order": "antiferromagnetic"}, "notes_on_the_results": {"notes": ["Of the sites that DFT relaxed, the cheapest is Fe2.", "Relaxing moves the nearest atoms: 5 O by 0.12 to 0.27 Å outwards.", "The crystal's gap in r²SCAN+U is 0.82 eV, and the vacancy leaves 2.0 empty states in it, about 0.5 eV above the valence band (from 0.2 to 0.8 eV in this cell).", "If Fe's charge in the crystal is +4, as was assumed, its vacancy leaves four holes. A U can hold them on single atoms, so relaxations were started with them on chosen atoms, and with none chosen. In the lowest, no single atom with a U takes up much of them. Every start ended in that state. No start put a lone hole on a single anion. Other placements may be lower.", "A learned potential (PET-OMat) gave DFT its first guesses. It also pushed the atoms around this vacancy to look for other minima, and the lowest that it reached in that way led DFT to a higher form. Four further starting structures for DFT, on one of the sites, had a new bond between two of the vacancy's anions, or one anion moved into the empty site. Those gave no clearly lower form. Also relaxed: Fe1 from its first guess, 0.02 eV higher (its largest move is O's 0.27 Å); Fe2 from a pushed guess, 0.53 eV higher (its largest move is O's 0.66 Å and its shortest new contact is O–O at 1.34 Å); Fe1 from a starting structure with bonded anions, 0.96 eV higher (its largest move is O's 1.27 Å and its shortest new contact is O–O at 1.34 Å); Fe1 from a starting structure with bonded anions, 0.99 eV higher; Fe1 from a starting structure with an anion in the empty site, 1.02 eV higher."]}, "run_times": {"this_property": ["The learned potential PET-OMat, relaxations of a supercell with a vacancy (75 atoms, 2 defect positions): 2.0 min on 16 vCPUs (AMD EPYC).", "r²SCAN+U relaxation in a fixed cell, 22 runs (16 k-points, spin-polarised): from 77 s (76 atoms, 5 steps) to 7.8 min (75 atoms, 21 steps) on 16 vCPUs (AMD EPYC), summing to 1.8 h.", "r²SCAN+U single point, 4 runs (spin-polarised): from 16 s (38 atoms, 32 k-points) to 2.0 min (75 atoms, 48 k-points) on 16 vCPUs (AMD EPYC), summing to 4.4 min.", "Together these used 30 vCPU-hours.", "Its runs, timed or not, include those on the perfect crystal, but not any shared ones behind its element's energy."]}}